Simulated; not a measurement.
{"formula": "CaAl2O4", "space_group": "P2_1/c", "property": "point defect", "of": {"defect": "interstitial Ca"}, "method": {"name": "r²SCAN supercell at one k-point, searched from several starting structures in PBEsol, relaxed in VASP, given its energies by single points in our DFT code, corrected for its size, and set against HSE06's band edges", "program": "VASP 6.6.1 for the supercells' structures, with our DFT code for their energies, our DFT code for the band edges and the permittivity, and pydefect 0.10.1 for the correction", "known_error": "This sort of defect wasn't checked systematically, but donors' levels deeper than 0.1 eV were 0.4 eV from measured ones on average, and anion vacancies' 0.6 eV; formation energies were 0.5 eV off for Schottky and Frenkel pairs, nearly all in halides, and a like calculation of neutral oxygen vacancies was 0.8 eV off. All those tests but the oxygen vacancies' had VASP's energies for the supercells, and not our DFT code's. The cells weren't relaxed again in our DFT code, which would usually change the energies only slightly."}, "notes": ["Charges from +2 to 0 were calculated, in a supercell of 112 atoms whose images lie 11.7 Å apart. There, at one mean-value k-point, away from Γ, VASP relaxed six defect structures with PBEsol, and then, with r²SCAN, the best at each charge that the defect held. A relaxation stops, often at its first step in the second functional, once it is predicted to gain under 4 meV more in the first or 8 meV in the second, and that gain is counted. One that runs out of steps may have up to 50 meV left. The size correction (after Kumagai and Oba) uses a static permittivity of 7.9 to 11.0 by axis.", "Only its likeliest places were calculated, so a lower one may have been missed. Only the nearest neighbours are listed, so longer bonds may be left out. HSE06 often makes so wide a gap too narrow, by a few tenths of an eV or, in the widest, by over 2 eV, so levels may lie further from one edge or both than is given, and one just inside the true gap may be missed. The edges' error also passes into the formation energies of charged states, and of those with a shallow or localised carrier.", "The remaining notes are on the crystal's structure and ground state.", "The measured crystal that matches it was made under high pressure, and may be only metastable at normal pressure.", "A real form can lie above another if it is made at high pressure or temperature. DFT can also misrank two forms, as r²SCAN puts rutile above anatase, and hcp Co above bcc.", "The gap in r²SCAN is typically 20 to 30% too narrow, by our tests."], "caution": "Some of these results are doubtful; see the notes after them.", "structure": {"cell": {"a": 7.937, "b": 8.604, "c": 10.274, "beta": 94.99}, "sites": [["Ca", "4e", 0.0008, 0.2141, 0.128], ["Ca", "4e", 0.4653, 0.2413, 0.1461], ["Al", "4e", 0.1787, 0.5559, 0.1388], ["Al", "4e", 0.2255, 0.0591, 0.3682], ["Al", "4e", 0.2934, 0.6081, 0.6162], ["Al", "4e", 0.304, 0.0976, 0.8901], ["O", "4e", 0.0212, 0.5156, 0.8301], ["O", "4e", 0.151, 0.7424, 0.0726], ["O", "4e", 0.2147, 0.0654, 0.0393], ["O", "4e", 0.23, 0.2442, 0.2921], ["O", "4e", 0.2712, 0.0777, 0.5376], ["O", "4e", 0.2844, 0.5752, 0.2974], ["O", "4e", 0.3495, 0.5665, 0.7824], ["O", "4e", 0.4886, 0.6578, 0.5612]], "relaxed_in": "r²SCAN", "starting_structure": "a measured one from the Crystallography Open Database"}, "values": {"host_band_gap_eV": 6.26, "stable_charges": [2, 1], "further_charges_may_be_stable": true, "transition_levels": [{"charges": "+2/+1", "above_valence_band_eV": null, "below_conduction_band_eV": null}], "formation_energy_with_fermi_level_at_valence_band_top_eV": {"+2": -7.73, "+1": null}, "formation_energy_with_fermi_level_in_mid_gap_eV": -1.47, "growth_for_these_energies": {"favours_the_defect": "most", "chemical_potentials_from_elements_at_0_K_eV": {"Ca": -1.06}, "in_equilibrium_with": ["solid Ca₅Al₆O₁₄ from the Materials Project", "solid CaAl₂ from the Materials Project"]}, "opposite_growth": {"chemical_potentials_from_elements_at_0_K_eV": {"Ca": -5.53}, "in_equilibrium_with": ["O₂ gas at 1000 K and 1 bar", "solid CaAl₄O₇ from the Materials Project"], "adds_to_formation_energy_eV": 4.46}, "unpaired_electrons": {"+2": 0, "+1": 1}}, "ground_state": {"method": "r²SCAN", "program": "our DFT code", "energy_above_hull_meV_per_atom": 10, "magnetic_order": "none"}, "notes_on_the_results": {"notes": ["Aligned by the mean electrostatic potential, HSE06's valence-band top lies 0.82 eV below r²SCAN's, and its conduction-band bottom 0.19 eV above r²SCAN's, whose gap is 5.26 eV with the supercell's settings. Unless it is said below, a deep level stays put while those edges move, so its depth changes by that edge's shift.", "The formation energies and levels are from single points in our DFT code with r²SCAN, at the same k-point, on the structures that VASP relaxed: the perfect cell's and the defect's at a charge of +2, and also as the trapped electron distorts it. The elements' energies are our DFT code's too, as the chemical potentials are. The structures, the spins, the orbitals that decide which states count, the band masses and the relaxation that follows a capture are VASP's. So are r²SCAN's own gap and band edges above.", "It isn't known whether the defect can turn negative.", "At a charge of +2, it has 5 O at 2.25 to 2.46 Å. At a charge of +1 the defect has the localised electron. 33% of its orbital is on one Ca, with 31% in all on three O and 10% on another Ca nearby. The first Ca's 6 bonds to O, of 2.25 to 2.87 Å, lengthen by between 0.00 and 0.28 Å. Farther out, one O at 3.08 Å moves most, by 0.61 Å outwards.", "From its element at 0 K, whatever else that would form, it costs 1.07 eV less.", "The following capture's numbers are only for information, and aren't settled, since the energy of one of its two charges isn't. At a charge of +1 the defect can capture a hole from the valence-band top, which frees 5.28 eV. The atoms then move, by 3.9 amu^½ Å in mass-weighted distance, and give 1.74 eV to phonons, so the emission peaks at 3.54 eV. Of that relaxation, 0.42 eV is the correction for the cell's size, mostly for the ions' polarisation beyond it. The motion and its forces are only those within the cell. By the forces that set off that motion, the phonons' mean energy is 61 meV, and so the Huang–Rhys factor is 28. That makes the band 0.77 eV wide at half its height in the cold, and 0.84 eV at 300 K. The two states' parabolas cross 1.8 eV up, which is the classical barrier to capture without light. Any error in HSE06's gap passes into these energies.", "At a charge of +1 the electron is loosely trapped. In our tests such ones came out up to 1.1 eV deeper than in HSE06, so that charge's energy and levels aren't settled. Whether a charge more negative than +1 is stable isn't known, since that turns on an energy that this method can't give.", "These numbers aren't settled, and are only for information. With the Fermi level at the valence-band top, the formation energy came out at −2.46 eV at a charge of +1 and 3.73 eV or less at 0. A bound isn't a run's energy, but that of the next charge with a weakly bound carrier added. A localised carrier's energy is from an orbital of the distorted cell without it, and moves with its band edge from r²SCAN to HSE06. Counted from the valence-band top, the runs put the level (+2/+1) at 5.28 eV.", "O₂ is taken as no richer than at 1000 K and 1 bar, and all else is at 0 K. With the Fermi level less than 3.87 eV above the valence-band top its energy is below zero, so it would form until it had pushed the Fermi level back.", "The remaining notes are on the crystal's structure and ground state.", "The crystal lies 10 meV per atom above another structure of this formula, one from the Materials Project in space group P2_1/m."]}, "run_times": {"this_property": ["Our DFT code, r²SCAN single point (56 atoms, 18 k-points): 10 s on 16 vCPUs (AMD EPYC).", "Our DFT code, r²SCAN single point, 3 runs (1 k-point): from 28 s (113 atoms, charged cell) to 77 s (112 atoms) on 4 vCPUs (Intel Xeon), summing to 2.3 min.", "Our DFT code, HSE06 single point with band energies (56 atoms, 8 k-points, bands at 2 k-points): 3.9 min on 16 vCPUs (AMD EPYC).", "Our DFT code, r²SCAN single point with band energies (56 atoms, 36 k-points, bands at 4 k-points): 15 s on 16 vCPUs (AMD EPYC).", "Our DFT code, r²SCAN single point with band energies (56 atoms, 36 k-points, bands at 12 k-points): 77 s on 4 vCPUs (Intel Xeon).", "Our DFT code, r²SCAN DFPT Γ-point phonons, permittivity and Born charges with their ground state (56 atoms, 18 k-points, further k-points of its own for the field's response): 2.3 min on 16 vCPUs (AMD EPYC).", "pydefect, finite-size charge corrections, 10 runs: 2 to 5 s each on 4 vCPUs, summing to 31 s.", "Its runs, timed or not, include those on the perfect crystal, and any on an element, but not those behind its hull of competing phases."]}}